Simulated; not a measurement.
{"formula": "GdYCBr2", "space_group": "P3m1", "property": "band gap", "method": {"name": "HSE06, without phonons or spin–orbit coupling", "program": "dft", "known_error": "In our tests on 150 semiconductors to which it gave 1 to 4 eV, HSE06 missed the measured gap by 0.3 eV on average, and was up to about 1 eV too narrow in ionic ones."}, "notes": ["The least direct gap is taken within one spin.", "HSE06 with spin–orbit coupling isn't set up here for magnets.", "The remaining notes are on the crystal's structure and ground state.", "r²SCAN+rVV10 can choose the wrong magnetic order, or give one to a crystal that really has none."], "caution": "The crystal's structure or ground state is in some doubt; see the notes after the results.", "structure": {"cell": {"a": 3.771, "c": 9.76}, "sites": [["Gd", "1a", 0, 0, 0], ["Y", "1b", "1/3", "2/3", 0.2758], ["C", "1c", "2/3", "1/3", 0.1389], ["Br", "1a", 0, 0, 0.4711], ["Br", "1b", "1/3", "2/3", 0.8002]], "relaxed_in": "r²SCAN+rVV10", "starting_structure": "a calculated one from the Open Quantum Materials Database"}, "values": {"band_gap_eV": 1.25, "gap_type": "indirect", "valence_top_at": "Γ", "conduction_bottom_at": "M", "least_direct_gap_eV": 1.35, "least_direct_gap_at": "M", "band_gap_with_spin_orbit_eV": null}, "ground_state": {"method": "r²SCAN+rVV10", "program": "dft", "energy_above_hull_meV_per_atom": 8, "band_gap_eV": 0.82, "magnetic_order": "ferromagnetic", "kind_of_order_is_decided_in_this_method": false}, "notes_on_the_results": {"notes": ["Both edges belong to the majority spin.", "The remaining notes are on the crystal's structure and ground state.", "The magnetic order is undecided, since the lowest states are too close to rank with confidence.", "The gap depends on the order: in r²SCAN+rVV10 and on the same k-points, another state, with opposed spins and no net moment, has a gap that is 0.06 eV wider."]}, "run_times": {"this_property": ["HSE06 single point with band energies (5 atoms, 72 k-points, bands at 1 k-point, spin-polarised): 13 s on 16 vCPUs (AMD EPYC).", "PBEsol+U single point (5 atoms, 36 k-points, spin-polarised): 10 s on 4 vCPUs (Intel Xeon).", "HSE06 single point (5 atoms, 72 k-points, spin-polarised): 11 s on 16 vCPUs (AMD EPYC).", "Together these used 7.1 vCPU-minutes."]}}